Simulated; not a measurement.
{"formula": "LaCu2Ag", "space_group": "R-3m", "property": "relaxed structure and formation energy", "method": {"name": "r²SCAN", "program": "dft", "known_error": "On alloys and other crystals with few anions or none in our tests, it missed measured formation enthalpies by 0.05 eV per atom and volumes by 1.5% on average. Its competing phases and elements may have used any of our builds. Put on one zero, their energies agreed within 0.13 meV per atom in nine of ten, but about one magnetic run in fifty ended in another state."}, "notes": ["A learned potential took the relaxation's first steps, and DFT finished it. No distortion of lower symmetry was looked for, except any that an order of spins or orbitals brings, so the crystal may be unstable against one.", "The hull is built from a list of measured and predicted phases of these elements, in the same method. Most of those were relaxed by a learned potential and then loosely by DFT, which in a few left the potential's cell as it was.", "In our tests the cohesive energies of 22 transition metals missed by 0.4 eV per atom on average, and a compound carries its elements' errors in proportion.", "The states at the Fermi level are averaged over about 0.1 eV.", "The formation energy is relative to double hcp La, fcc Cu and fcc Ag."], "structure": {"cell": {"a": 4.432, "c": 14.274}, "sites": [["La", "3a", 0, 0, 0], ["Cu", "6c", 0, 0, 0.2044], ["Ag", "3b", 0, 0, 0.5]], "relaxed_in": "r²SCAN", "before_relaxation": {"source": "a calculated one from the Alexandria database", "space_group": "R-3m", "cell": {"a": 4.498, "c": 14.118}, "sites": [["La", "3a", 0, 0, 0], ["Cu", "6c", 0, 0, 0.2077], ["Ag", "3b", 0, 0, 0.5]]}}, "values": {"formation_energy_eV_per_atom": -0.129, "energy_above_hull_meV_per_atom": 77, "cohesive_energy_eV_per_atom": 3.78, "band_gap_eV": 0.0, "states_at_fermi_level_per_eV_per_atom": 0.66, "unenhanced_sommerfeld_coefficient_mJ_per_K2_per_mol_of_atoms": 1.55, "density_g_per_cm3": 7.67, "volume_Å3_per_atom": 20.23, "magnetic_order": "none", "dimensions_of_bonding": 3, "is_polar": false, "nearest_neighbours_Å": {"Cu–Ag": 2.61, "La–Cu": 2.92}, "neighbours": {"La": "8 Cu (2 at 2.92 and 6 at 3.15 Å) and 6 Ag at 3.49 Å", "Cu": "3 Ag at 2.61 Å, 3 Cu at 2.78 Å and 4 La (1 at 2.92 and 3 at 3.15 Å)", "Ag": "6 Cu at 2.61 Å and 6 La at 3.49 Å [distorted icosahedron]"}, "lowest_mixture_of_other_formulas": [{"formula": "LaCu5", "space_group": "P6/mmm", "share_of_atoms": 0.5, "formation_energy_eV_per_atom": -0.137, "structure_is_from": "the Materials Project"}, {"formula": "LaAg2", "space_group": "Imma", "share_of_atoms": 0.375, "formation_energy_eV_per_atom": -0.3, "structure_is_from": "the Materials Project"}, {"formula": "LaCu2", "space_group": "P6/mmm", "share_of_atoms": 0.125, "formation_energy_eV_per_atom": -0.195, "structure_is_from": "the Materials Project"}], "energy_above_that_mixture_meV_per_atom": 77}, "notes_on_the_results": {"notes": ["Another structure of this formula, one built by analogy in space group Fm-3m, lies 102 meV per atom above the crystal.", "No lower state came from starting with parallel or opposed spins."]}, "run_times": {"relaxation_and_ground_state": ["The learned potential PET-MAD, first guess at the structure, which DFT may not use (4 atoms): 16 s on 4 vCPUs (AMD EPYC).", "r²SCAN single point, 8 runs: from 6 s (4 atoms, 448 k-points, light settings) to 26 s (8 atoms, 224 k-points, spin-polarised, light settings) on 4 vCPUs (Intel Xeon), summing to 1.7 min.", "r²SCAN single point (8 atoms, 256 k-points, spin-polarised, light settings): 9 s on 16 vCPUs (Intel Xeon).", "r²SCAN relaxation (4 atoms, 675 k-points, 5 steps): 16 s on 4 vCPUs (Intel Xeon).", "r²SCAN relaxation (4 atoms, 2,700 k-points, 5 steps): 7 s on 16 vCPUs (AMD EPYC).", "r²SCAN single point with band energies (4 atoms, 675 k-points, bands at 292 k-points): 15 s on 4 vCPUs (Intel Xeon).", "Together these used 14 vCPU-minutes."]}}